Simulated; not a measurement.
{"formula": "MgCdGe2As4", "space_group": "I-4", "property": "point defect", "of": {"defect": "In on Cd's site"}, "method": {"name": "r²SCAN+rVV10 supercell at one k-point, searched from several starting structures in PBEsol, corrected for its size, and set against HSE06's band edges", "program": "VASP 6.6.1, with our DFT code for the band edges and the permittivity, and pydefect 0.10.1 for the correction", "known_error": "Twenty donors' levels were 0.15 eV from measured ones on average, but the seven deeper than 0.1 eV were 0.4 off and the worst 1.4; formation energies were 0.5 eV off for Schottky and Frenkel pairs, nearly all in halides, and a like calculation of neutral oxygen vacancies was 0.8 eV off."}, "notes": ["Charges from +1 to −3 were calculated, in a supercell of 48 atoms whose images lie 10.9 Å apart. There, at one mean-value k-point, away from Γ, VASP relaxed 22 defect structures with PBEsol, and then, with r²SCAN+rVV10, the best at each charge that the defect held. A relaxation stops, often at its first step in the second functional, once it is predicted to gain under 4 meV more in the first or 8 meV in the second, and that gain is counted. One that runs out of steps may have up to 50 meV left. The size correction (after Kumagai and Oba) uses a static permittivity of 13.7 to 13.9 by axis.", "Only the nearest neighbours are listed, so longer bonds may be left out."], "caution": "Some of these results are doubtful; see the notes after them.", "structure": {"cell": {"a": 5.949, "c": 11.142}, "sites": [["Mg", "2a", 0, 0, 0], ["Cd", "2c", 0, 0.5, 0.25], ["Ge", "2b", 0, 0, 0.5], ["Ge", "2d", 0, 0.5, 0.75], ["As", "8g", 0.2232, 0.2532, 0.6232]], "relaxed_in": "r²SCAN+rVV10", "starting_structure": "a calculated one from the Open Quantum Materials Database"}, "values": {"host_band_gap_eV": 1.11, "stable_charges": [1, 0], "transition_levels": [{"charges": "+1/0", "above_valence_band_eV": 1.1, "below_conduction_band_eV": 0.01, "kind": "shallow donor"}], "formation_energy_with_fermi_level_at_valence_band_top_eV": {"+1": -0.34, "0": 0.76}, "formation_energy_with_fermi_level_in_mid_gap_eV": 0.21, "growth_for_these_energies": {"favours_the_defect": "most", "chemical_potentials_from_elements_at_0_K_eV": {"In": -0.66, "Cd": -0.35}, "in_equilibrium_with": ["the phases into which the crystal would decompose, in its place", "solid GeAs from the Materials Project", "solid CdGeAs₂ from the Materials Project", "solid InAs from the Materials Project"]}}, "ground_state": {"method": "r²SCAN+rVV10", "program": "our DFT code", "energy_above_hull_meV_per_atom": 6, "magnetic_order": "none"}, "notes_on_the_results": {"notes": ["Aligned by the mean electrostatic potential, HSE06's valence-band top lies 0.16 eV below r²SCAN+rVV10's, and its conduction-band bottom 0.18 eV above r²SCAN+rVV10's, whose gap is 0.78 eV with the supercell's settings. Unless it is said below, a deep level stays put while those edges move, so its depth changes by that edge's shift.", "The level (+1/0) is shallow: no deeper state of its electron was found by a search that began in PBEsol, and a hydrogen-like model with a calculated band mass of 0.091 free-electron masses binds it by under 0.01 eV.", "At a charge of +1, it has 4 As at 2.64 Å, where Cd had 4 As at 2.64 Å.", "These energies put the crystal 6 meV per atom above its competing phases of other formulas, which is within the functional's error, so it is taken as level with them, which narrows the chemical potentials' range or fixes them.", "At a charge of −3 at least one starting structure didn't settle, or rearranged the whole cell, and is left out.", "With the Fermi level at the valence-band top, the formation energy is 3.07 eV at a charge of −1, 5.06 eV at −2 and 6.65 eV at −3. By these runs those charges are never stable, and in a larger cell the defect may not keep them.", "With the Fermi level less than 0.34 eV above the valence-band top its energy is below zero, so it would form until it had pushed the Fermi level back.", "The remaining notes are on the crystal's structure and ground state.", "At its size, the gap in r²SCAN+rVV10 is typically 20 to 40% too narrow, by our tests, and can be under half the real one."]}, "run_times": {"this_property": ["Our DFT code, r²SCAN single point, 2 runs (8 atoms): 10 s (4×4×4 k-mesh) and 13 s (200 k-points) on 4 vCPUs.", "Our DFT code, r²SCAN single point with band energies, 3 runs (8 atoms): from 9 s (128 k-points, bands at 3 k-points) to 23 s (128 k-points, bands at 97 k-points) on 4 vCPUs, summing to 45 s.", "Our DFT code, HSE06 single point with band energies (8 atoms, 75 k-points, bands at 2 k-points): 60 s on 16 vCPUs (AMD EPYC).", "Our DFT code, r²SCAN DFPT Γ-point phonons, permittivity and Born charges with their ground state (8 atoms, 200 k-points, further k-points of its own for the field's response): 2.7 min on 16 vCPUs (AMD EPYC).", "pydefect, finite-size charge corrections, 27 runs: 2 to 3 s each on 4 vCPUs, summing to 74 s.", "Its runs, timed or not, include those on the perfect crystal, and any on an element, but not those behind its hull of competing phases."]}}